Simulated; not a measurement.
{"formula": "LaAuAl", "space_group": "Pnma", "property": "Mössbauer parameters", "of": {"nucleus": "197Au"}, "method": {"name": "r²SCAN", "program": "dft", "known_error": "Those of linear gold(I) were 11 to 38% too small, and those of square-planar gold(III) up to 1.9 mm/s off, most of all where the measured one is near zero."}, "notes": ["Spin–orbit coupling is left out, which can move the gradients at and beside Au. In our tests it moved some heavy elements' by next to nothing, and Bi's in Bi₂Se₃ by over half.", "The line was fitted to shifts from −1.47 to +2.45 mm/s, so one outside that range may be further off.", "The remaining notes are on the crystal's structure and ground state.", "A real form can lie above another if it is made at high pressure or temperature. DFT can also misrank two forms, as r²SCAN puts rutile above anatase, and hcp Co above bcc."], "values": {"sites": {"Au": {"isomer_shift_mm_per_s": null, "quadrupole_splitting_mm_per_s": 1.0, "Vzz_1e21_V_per_m2": 8.72, "asymmetry": 0.7, "Vzz_axis": "at 76° to its shortest bond (to Al)"}}}, "structure": {"cell": {"a": 7.728, "b": 4.668, "c": 7.704}, "sites": [["La", "4c", 0.0134, 0.25, 0.1904], ["Au", "4c", 0.3063, 0.25, 0.9079], ["Al", "4c", 0.1705, 0.25, 0.583]], "relaxed_in": "r²SCAN", "starting_structure": "a calculated one from the Materials Project"}, "ground_state": {"method": "r²SCAN", "program": "dft", "energy_above_hull_meV_per_atom": 23, "magnetic_order": "none"}, "notes_on_the_results": {"notes": ["The parameters are for atoms at rest. Velocities are for the γ ray of 77.3 keV. The splitting has the sign of eQVzz, for the ground level's tabulated quadrupole moment Q of +547 mb (Stone, IAEA, INDC(NDS)-0833, 2021).", "At Au the isomer shift comes out as +4.94 mm/s.", "By Löwdin's projections in the DFT code, Au's d orbitals hold 9.52 electrons, and dxy + dx²−y² − (dxz + dyz)/2 − dz² is 0.00, with z along the axis of Vzz. These counts move charge from anions to cations, so they compare only between sites with like neighbours, and to about 0.03 electron. A positive imbalance makes Vzz more positive, but uneven p orbitals, which aren't counted, often outweigh it.", "The isomer shift is against a source in Pt, from the density at the nucleus by a straight line that is fitted to the measured shifts of 12 sites. It misses those by nearly a fifth of their range, so the shift isn't given as a value.", "The remaining notes are on the crystal's structure and ground state.", "The crystal lies 23 meV per atom above another structure of this formula, one from OQMD in space group Imm2."]}, "run_times": {"this_property": ["r²SCAN single point with electric field gradients (12 atoms, 648 k-points): 76 s on 4 vCPUs (Intel Xeon).", "r²SCAN single point with electric field gradients on a coarser k-mesh as a check (12 atoms, 320 k-points): 37 s on 4 vCPUs (Intel Xeon).", "r²SCAN single point (12 atoms, 320 k-points): 11 s on 16 vCPUs (AMD EPYC).", "Together these used 10 vCPU-minutes."]}}